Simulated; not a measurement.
{"formula": "Ba2GeS3F2", "space_group": "Pnma", "property": "relaxed structure and formation energy", "method": {"name": "r²SCAN", "program": "dft", "known_error": "On compounds other than oxides and halides in our tests, it missed measured formation enthalpies by 0.06 eV per atom and volumes by 1.6% on average. Its competing phases and elements may have used one too. Put on one zero, their energies agreed within 0.13 meV per atom in nine of ten, but about one magnetic run in fifty ended in another state."}, "notes": ["A learned potential took the relaxation's first steps, and DFT finished it. No distortion of lower symmetry was looked for, except any that an order of spins or orbitals brings, so the crystal may be unstable against one.", "The hull is built from a list of measured and predicted phases of these elements, in the same method. Most of those were relaxed by a learned potential and then loosely by DFT, which in a few left the potential's cell as it was.", "A label such as S1 counts that element's sites, in the structure's order.", "Our list of phases has no other structure of this formula, so none was compared.", "The gap in r²SCAN is typically 20 to 30% too narrow, by our tests."], "values": {"formation_energy_eV_per_atom": -2.446, "energy_above_hull_meV_per_atom": 0, "cohesive_energy_eV_per_atom": 4.77, "band_gap_eV": 3.07, "gap_is_direct": false, "least_direct_gap_eV": 3.29, "density_g_per_cm3": 4.34, "volume_Å3_per_atom": 23.04, "magnetic_order": "none", "dimensions_of_bonding": 3, "is_polar": false, "nearest_neighbours_Å": {"Ge–S": 2.18, "Ba–F": 2.66}, "neighbours": {"Ba": "4 F (2 at 2.66 and 2 at 2.67 Å) and 5 S at 3.26 to 3.53 Å [1 more S at 4.23 Å]", "Ge": "4 S (2 at 2.18, 1 at 2.28 and 1 at 2.32 Å) [GeS₄ tetrahedron, angles 103 to 129°]", "S1": "2 Ge at 2.28 and 2.32 Å (104° apart) and 2 Ba at 3.26 Å", "S2": "1 Ge at 2.18 Å and 4 Ba at 3.31 to 3.53 Å", "F": "4 Ba (2 at 2.66 and 2 at 2.67 Å)"}, "shortest_distances_of_other_pairs_Å": {"Ge–Ge": 3.63}, "lowest_mixture_of_other_formulas": [{"formula": "BaGeS3", "space_group": "P2_1/c", "share_of_atoms": 0.625, "formation_energy_eV_per_atom": -1.338, "structure_is_from": "the Materials Project"}, {"formula": "BaF2", "space_group": "Fm-3m", "share_of_atoms": 0.375, "formation_energy_eV_per_atom": -4.183, "structure_is_from": "the Materials Project"}], "energy_above_that_mixture_meV_per_atom": -41}, "structure": {"cell": {"a": 6.12, "b": 18.855, "c": 6.389}, "sites": [["Ba", "8d", 0.2467, 0.0786, 0.0035], ["Ge", "4c", 0.3378, 0.25, 0.4035], ["S", "4c", 0.2163, 0.25, 0.0664], ["S", "8d", 0.2451, 0.1458, 0.5197], ["F", "8d", 0.0011, 0.0014, 0.7472]], "relaxed_in": "r²SCAN", "before_relaxation": {"source": "a guess, made by putting other elements into another crystal's structure, and relaxing or resizing it with learned potentials", "space_group": "Pnma", "cell": {"a": 6.118, "b": 18.942, "c": 6.355}, "sites": [["Ba", "8d", 0.2462, 0.0788, 0.0046], ["Ge", "4c", 0.3339, 0.25, 0.4058], ["S", "4c", 0.2118, 0.25, 0.0665], ["S", "8d", 0.2419, 0.1463, 0.5226], ["F", "8d", 0.0008, 0.0012, 0.7472]]}}, "notes_on_the_results": {"notes": ["Through its 5 S and 4 F, Ba shares faces with 4 Ba, edges with 4 Ba and 2 Ge, and corners with 5 Ba and 2 Ge. Through its 4 S, Ge shares edges with 4 Ba, and corners with 4 Ba and 2 Ge (Ge–S–Ge 104°).", "The formation energy is relative to bcc Ba, diamond Ge, orthorhombic S₈ and F₂ molecules.", "The relaxed crystal is itself among the listed phases, one built by analogy with a form of Ba₂SnS₃F₂.", "No moments survive from a start with parallel spins.", "The band gap is indirect, from Γ to a point near k = (0.42, 0, 0.43). The least direct gap lies at a point near k = (0.4, 0, 0.33). Here k is in the reciprocal axes of the conventional cell."]}, "run_times": {"relaxation_and_ground_state": ["The learned potential PET-MAD, first guess at the structure, which DFT may not use (32 atoms): 12 s on 4 vCPUs (AMD EPYC).", "r²SCAN single point (32 atoms, 12 k-points, spin-polarised): 41 s on 4 vCPUs (AMD EPYC).", "r²SCAN single point (32 atoms, 60 k-points): 19 s on 16 vCPUs (AMD EPYC).", "r²SCAN relaxation (32 atoms, 12 k-points, 6 steps): 16 s on 16 vCPUs (AMD EPYC).", "r²SCAN single point with band energies, 4 runs (32 atoms, 12 k-points): from 13 s (bands at 10 k-points) to 20 s (bands at 42 k-points) on 16 vCPUs, summing to 71 s.", "Together these used 32 vCPU-minutes."]}}